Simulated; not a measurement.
{"material": "Hf0.5Zr0.5O2 with Y on 6.25% of the cation sites and Ta on 6.25% of the cation sites, as a (001) film at -2% biaxial strain", "series": ["Hf0.5Zr0.5O2 with 2 Y on cation sites and 2 Ta on cation sites, in a cell of 32 formula units, as a (001) film: the strain changes", "Fluorite oxides with 2 Y on cation sites and 2 Ta on cation sites, in a cell of 32 formula units, as a (001) film at -2% strain: the host changes", "Hf0.5Zr0.5O2 with 2 X on cation sites and 2 Ta on cation sites, in a cell of 32 formula units, as a (001) film at -2% strain: the element X changes"], "method": "Plane-wave PAW DFT in our DFT code, with static nuclei, in a neutral periodic cell of 32 formula units, Hf14Zr14Y2Ta2O64. Structures were searched with the learned potential PET-MAD, which also proposed the steps, and relaxed on r²SCAN+rVV10's forces at the k-point (¼, ¼, ¼). Values in r²SCAN, PBEsol and LDA are each relaxed again in that functional, on its own lattice, and HSE06's are single points on the r²SCAN+rVV10 structures. Energies, gaps and charges are taken on four k-points that include Γ, after a search for lower electronic states, which also tries spin in the main method, and in the others if the gap is narrow. A gap is between the last filled and the first empty level there, a defect's included. The smooth cutoff is centred at 570 eV, or 510 eV in HSE06. The film is a bulk cell with no surfaces, whose plane is held at this strain from the same composition's stress-free polar phase (positive is tensile). It can stretch and shear out of that plane. The polar phase's long axis is a, its polar and spacer layers alternate along b, and its polar axis is c. Space groups are those of the pure oxides. Each phase was tested for a plateau by relaxing its atoms further, towards 0.001 eV/Å, and then its cell if they moved, and any fall of over 0.5 meV per formula unit was kept. The cations are in one fixed quasi-random arrangement. Coordinations are Hoppe's effective ones, with their weighted bond lengths. The search for the tetragonal phase leans against forms in which Hf and Zr lose their eighth bond, and of two searches for a sevenfold phase, one that keeps it whole is preferred to one that half collapses. Each rival phase is clamped to the same plane, in the lowest of the orientations that fit it best. The polar phase has the film's named orientation, and is listed again in its own lowest one, which is the fair match for its rivals. Lattices are in the first one's axes. The orientations that are tried follow the pure phase's shape and symmetry, so with dopants or vacancies an untried one can lie lower. The other methods keep the main one's orientations, which needn't be their lowest, as the functionals differ in how far they favour a denser one. A phase that wasn't found may last in an orientation that fits less well. Two cells' levels are lined up by the mean electrostatic potential at their O atoms. There is no vibrational, surface or interface energy.", "known_errors": ["The checks against measurements give mean differences, for r²SCAN+rVV10 unless another method is named. Our marks were set beforehand. A value's is in brackets, and changes between compositions or stresses have to be within 50% of their size, with 80% going the right way.", "The polar phase's lattice constants, against measured ones of HfO2 with Ce, Y or Zr and of ZrO2: 0.6% off on 16 values (mark 1%). This met our marks.", "The HSE06 gap, against a film of Hf0.5Zr0.5O2: 6% too high on 1 value (mark 10%). This met our marks.", "The tetragonal phase's energy over the monoclinic's at 0 K, against the heats of that change in hot HfO2 and ZrO2: 28% too high on 2 values (mark 30%); the change is 98% off. This missed our marks.", "Whether the dopants with which one lab found a high remanent polarisation (Y, La, Sr, Ba, Nd, Sm and Er) favour polar over monoclinic HfO2, at 6.25%, more than those with a low one (Al, Ga, In, Mg, Co and Ni): 42 of 42 pairs go the right way. This met our marks. The order within either group wasn't tested.", "Which way HfO2's phases move with more Y, Sr, Ba, Mg or Ce, against experiment: 5 of 6 go the right way. This met our marks. The wrong one is Mg's.", "Other dopants weren't checked, nor the effects of vacancies or strain.", "VASP's r²SCAN+rVV10 differs by 6% on 23 energies (of 36 meV per formula unit on average).", "In undoped crystals, on 33 energies (of 47 meV per formula unit on average), the differences from the RPA are 6% for r²SCAN+rVV10, 33% for r²SCAN, 13% for PBEsol, 35% for LDA and 50% for HSE06.", "A doped cell's stress-free phases are searched twice, the second time harder. So a lower form may remain.", "Another quasi-random arrangement of the dopants changed 84 energies between phases by 24% on average, and 28 meV per formula unit at most."], "energy_over_the_polar_phase_meV_per_formula_unit": {"monoclinic (P2₁/c)": {"r²SCAN+rVV10": -23.3, "r²SCAN": -39.1, "PBEsol": -39.3, "LDA": -26.3, "HSE06": -45.5, "methods_agree_on_the_sign": "yes"}, "antipolar orthorhombic (Pbca)": {"r²SCAN+rVV10": -46.4, "r²SCAN": -40.6, "PBEsol": -42.1, "LDA": -46.1, "HSE06": -43.2, "methods_agree_on_the_sign": "yes"}, "tetragonal (P4₂/nmc)": {"r²SCAN+rVV10": 26.4, "r²SCAN": 18.4, "PBEsol": 24.8, "LDA": 11.6, "HSE06": 24.6, "methods_agree_on_the_sign": "yes"}, "non-polar orthorhombic (Pbcn)": {"r²SCAN+rVV10": 44.6, "r²SCAN": 4.2, "PBEsol": 44.3, "HSE06": -23.8, "methods_agree_on_the_sign": "no among these, but there is no value in LDA"}, "best-oriented polar": {"r²SCAN+rVV10": -23.3, "r²SCAN": -21.5, "PBEsol": -22.2, "LDA": -23.9, "HSE06": -26.5, "methods_agree_on_the_sign": "yes"}}, "lowest_of_these": {"r²SCAN+rVV10": "antipolar", "r²SCAN": "antipolar or monoclinic (within 2 meV)", "PBEsol": "antipolar", "LDA": "antipolar", "HSE06": "monoclinic"}, "changes": {"from": "Hf0.5Zr0.5O2 with Y on 6.25% of the cation sites and Ta on 6.25% of the cation sites, as a (001) film at 0% biaxial strain", "the monoclinic (P2₁/c) phase's energy over that of the polar phase in the film's named orientation, in meV per formula unit": {"r²SCAN+rVV10": 4.5, "r²SCAN": 2.3, "PBEsol": 5.1, "LDA": 7.0, "HSE06": 3.7, "methods_agree_on_the_sign": "yes"}, "the antipolar orthorhombic (Pbca) phase's energy over that of the polar phase in the film's named orientation, in meV per formula unit": {"r²SCAN+rVV10": -30.8, "r²SCAN": -29.5, "PBEsol": -29.3, "LDA": -31.0, "HSE06": -34.8, "methods_agree_on_the_sign": "yes"}, "the tetragonal (P4₂/nmc) phase's energy over that of the polar phase in the film's named orientation, in meV per formula unit": {"r²SCAN+rVV10": -15.5, "r²SCAN": -22.3, "PBEsol": -16.9, "LDA": -24.4, "HSE06": -16.8, "methods_agree_on_the_sign": "yes"}, "the non-polar orthorhombic (Pbcn) phase's energy over that of the polar phase in the film's named orientation, in meV per formula unit": {"r²SCAN+rVV10": -49.3, "r²SCAN": -50.3, "PBEsol": -46.3, "HSE06": -49.3, "methods_agree_on_the_sign": "yes among these, but there is no value in LDA", "note": "The other case's record lists a doubt on this."}, "the best-oriented polar phase's energy over that of the polar phase in the film's named orientation, in meV per formula unit": {"r²SCAN+rVV10": -23.3, "r²SCAN": -21.5, "PBEsol": -22.2, "LDA": -23.9, "HSE06": -26.5, "methods_agree_on_the_sign": "yes"}, "the polar phase's gap, in eV": {"r²SCAN+rVV10": 0.01, "r²SCAN": 0.01, "PBEsol": -0.01, "LDA": -0.01, "HSE06": 0.01, "methods_agree_on_the_sign": "too close to tell"}, "the polar phase's last filled and first empty levels, in eV": {"HSE06": [0.03, 0.05]}}, "phases": {"polar orthorhombic (Pca2₁)": {"search": "PET-MAD relaxed 17 starts, of which 17 kept this phase, and r²SCAN+rVV10 refined 1.", "r²SCAN+rVV10": {"a_b_c_A": [5.15, 4.949, 5.143], "angles_deg": [89.6, 89.9, 90.0], "volume_per_cation_site_A3": 32.77, "by_element": {"Y": {"coordination": 6.8, "bond_A": 2.238, "bader_charge_e": 2.24}, "Hf": {"coordination": 6.8, "bond_A": 2.118, "bader_charge_e": 2.72}, "Zr": {"coordination": 6.8, "bond_A": 2.129, "bader_charge_e": 2.69}, "Ta": {"coordination": 6.7, "bond_A": 2.036, "bader_charge_e": 3.04}, "O": {"coordination": 3.4, "bond_A": 2.119, "bader_charge_e": -1.35}}, "mean_anion_shifts_from_fluorite_A": {"tetragonal_along_a": 0.34, "polar_along_c": 0.3, "antipolar_along_c": 0.296}, "mean_stress_in_the_plane_GPa": -9.9, "rms_shift_from_the_pure_phase_A": 0.08}, "r²SCAN": {"a_b_c_A": [5.167, 4.96, 5.156], "angles_deg": [89.6, 89.9, 90.0]}, "PBEsol": {"a_b_c_A": [5.142, 4.943, 5.138], "angles_deg": [89.6, 89.9, 90.0]}, "LDA": {"a_b_c_A": [5.098, 4.907, 5.099], "angles_deg": [89.6, 89.9, 90.0]}, "gap_eV": {"r²SCAN+rVV10": 4.2, "r²SCAN": 4.2, "PBEsol": 3.68, "LDA": 3.68, "HSE06": 5.34}}, "monoclinic (P2₁/c)": {"search": "PET-MAD relaxed 20 starts, of which 20 kept this phase, and r²SCAN+rVV10 refined 4.", "r²SCAN+rVV10": {"a_b_c_A": [5.15, 4.949, 5.354], "angles_deg": [97.9, 90.0, 90.0], "volume_per_cation_site_A3": 33.8, "by_element": {"Y": {"coordination": 6.7, "bond_A": 2.226, "bader_charge_e": 2.23}, "Hf": {"coordination": 6.6, "bond_A": 2.109, "bader_charge_e": 2.71}, "Zr": {"coordination": 6.6, "bond_A": 2.122, "bader_charge_e": 2.68}, "Ta": {"coordination": 6.5, "bond_A": 2.028, "bader_charge_e": 3.03}, "O": {"coordination": 3.4, "bond_A": 2.113, "bader_charge_e": -1.34}}, "mean_stress_in_the_plane_GPa": -9.7}, "r²SCAN": {"a_b_c_A": [5.167, 4.96, 5.391], "angles_deg": [98.1, 90.0, 90.0]}, "PBEsol": {"a_b_c_A": [5.142, 4.943, 5.368], "angles_deg": [98.3, 90.0, 90.0]}, "LDA": {"a_b_c_A": [5.098, 4.907, 5.316], "angles_deg": [98.3, 90.0, 90.0]}, "gap_eV": {"r²SCAN+rVV10": 4.13, "r²SCAN": 4.11, "PBEsol": 3.56, "LDA": 3.55, "HSE06": 5.23}, "last_filled_and_first_empty_levels'_shifts_from_the_polar_phase_eV": {"HSE06": [-0.09, -0.2]}}, "antipolar orthorhombic (Pbca)": {"search": "PET-MAD relaxed 19 starts, of which 19 kept this phase, and r²SCAN+rVV10 refined 1.", "r²SCAN+rVV10": {"a_b_c_A": [5.15, 4.949, 5.248], "volume_per_cation_site_A3": 33.45, "by_element": {"Y": {"coordination": 6.8, "bond_A": 2.263, "bader_charge_e": 2.25}, "Hf": {"coordination": 6.8, "bond_A": 2.136, "bader_charge_e": 2.73}, "Zr": {"coordination": 6.8, "bond_A": 2.147, "bader_charge_e": 2.69}, "Ta": {"coordination": 6.7, "bond_A": 2.052, "bader_charge_e": 3.04}, "O": {"coordination": 3.4, "bond_A": 2.137, "bader_charge_e": -1.35}}, "mean_stress_in_the_plane_GPa": 0.3}, "r²SCAN": {"a_b_c_A": [5.167, 4.96, 5.259]}, "PBEsol": {"a_b_c_A": [5.142, 4.943, 5.242]}, "LDA": {"a_b_c_A": [5.098, 4.907, 5.202]}, "gap_eV": {"r²SCAN+rVV10": 4.17, "r²SCAN": 4.16, "PBEsol": 3.65, "LDA": 3.65, "HSE06": 5.31}, "last_filled_and_first_empty_levels'_shifts_from_the_polar_phase_eV": {"HSE06": [-0.15, -0.19]}}, "tetragonal (P4₂/nmc)": {"search": "PET-MAD relaxed 18 starts, of which 18 kept this phase, and r²SCAN+rVV10 refined 2.", "r²SCAN+rVV10": {"a_b_c_A": [5.15, 4.949, 5.209], "volume_per_cation_site_A3": 33.19, "by_element": {"Y": {"coordination": 7.7, "bond_A": 2.301, "bader_charge_e": 2.26}, "Hf": {"coordination": 6.6, "bond_A": 2.13, "bader_charge_e": 2.73}, "Zr": {"coordination": 6.7, "bond_A": 2.147, "bader_charge_e": 2.7}, "Ta": {"coordination": 4.5, "bond_A": 1.936, "bader_charge_e": 3.0}, "O": {"coordination": 3.2, "bond_A": 2.134, "bader_charge_e": -1.35}}, "mean_stress_in_the_plane_GPa": -3.5, "rms_shift_from_the_pure_phase_A": 0.12, "share_of_Hf_and_Zr_with_eight_bonds_of_those_that_vacancies_allow": 1}, "r²SCAN": {"a_b_c_A": [5.167, 4.96, 5.314], "angles_deg": [93.5, 88.7, 90.0]}, "PBEsol": {"a_b_c_A": [5.142, 4.943, 5.186]}, "LDA": {"a_b_c_A": [5.098, 4.907, 5.115]}, "gap_eV": {"r²SCAN+rVV10": 4.29, "r²SCAN": 4.48, "PBEsol": 3.78, "LDA": 3.72, "HSE06": 5.44}, "last_filled_and_first_empty_levels'_shifts_from_the_polar_phase_eV": {"HSE06": [-0.09, 0.01]}}, "non-polar orthorhombic (Pbcn)": {"search": "PET-MAD relaxed 17 starts, of which 17 kept this phase, and r²SCAN+rVV10 refined 1.", "r²SCAN+rVV10": {"a_b_c_A": [5.15, 4.949, 5.722], "angles_deg": [90.1, 89.9, 90.0], "volume_per_cation_site_A3": 36.47, "by_element": {"Y": {"coordination": 5.9, "bond_A": 2.22, "bader_charge_e": 2.26}, "Hf": {"coordination": 5.7, "bond_A": 2.074, "bader_charge_e": 2.73}, "Zr": {"coordination": 5.7, "bond_A": 2.089, "bader_charge_e": 2.7}, "Ta": {"coordination": 5.6, "bond_A": 1.981, "bader_charge_e": 3.05}, "O": {"coordination": 2.8, "bond_A": 2.078, "bader_charge_e": -1.35}}, "mean_stress_in_the_plane_GPa": -2.7}, "r²SCAN": {"a_b_c_A": [5.167, 4.96, 5.76]}, "PBEsol": {"a_b_c_A": [5.142, 4.943, 5.73], "angles_deg": [90.1, 89.8, 90.0]}, "gap_eV": {"r²SCAN+rVV10": 4.71, "r²SCAN": 4.71, "PBEsol": 4.2, "HSE06": 5.85}, "last_filled_and_first_empty_levels'_shifts_from_the_polar_phase_eV": {"HSE06": [-0.37, 0.15]}}, "best-oriented polar": {"search": "PET-MAD relaxed 18 starts, of which 18 kept this phase, and r²SCAN+rVV10 refined 2.", "r²SCAN+rVV10": {"a_b_c_A": [5.15, 4.949, 5.274], "volume_per_cation_site_A3": 33.61, "by_element": {"Y": {"coordination": 6.7, "bond_A": 2.256, "bader_charge_e": 2.25}, "Hf": {"coordination": 6.7, "bond_A": 2.131, "bader_charge_e": 2.73}, "Zr": {"coordination": 6.7, "bond_A": 2.144, "bader_charge_e": 2.69}, "Ta": {"coordination": 6.6, "bond_A": 2.044, "bader_charge_e": 3.04}, "O": {"coordination": 3.4, "bond_A": 2.133, "bader_charge_e": -1.35}}, "mean_stress_in_the_plane_GPa": -0.8}, "r²SCAN": {"a_b_c_A": [5.167, 4.96, 5.29]}, "PBEsol": {"a_b_c_A": [5.142, 4.943, 5.266]}, "LDA": {"a_b_c_A": [5.098, 4.907, 5.221], "angles_deg": [90.0, 89.9, 90.0]}, "gap_eV": {"r²SCAN+rVV10": 4.19, "r²SCAN": 4.2, "PBEsol": 3.68, "LDA": 3.68, "HSE06": 5.32}, "last_filled_and_first_empty_levels'_shifts_from_the_polar_phase_eV": {"HSE06": [-0.05, -0.07]}}}, "r²SCAN+rVV10_structure_of_the_polar_phase": {"cell_A": [[10.301, 0.0, 0.0], [0.0, 9.899, 0.0], [0.021, 0.067, 10.285]], "fractional_positions": {"Y": "0.0127 0.0083 0.0021; 0.5139 0.5053 0.5014", "Hf": "0.0173 0.0098 0.5000; 0.9838 0.2393 0.7482; 0.0170 0.5091 0.5002; 0.9828 0.7405 0.2524; 0.2675 0.2390 0.4969; 0.2659 0.7415 0.5011; 0.4849 0.2413 0.2517; 0.4836 0.2387 0.7509; 0.5171 0.5089 0.0001; 0.4846 0.7395 0.2493; 0.7353 0.0105 0.7524; 0.7668 0.2423 0.0013; 0.7677 0.2396 0.5011; 0.7675 0.7410 0.9986", "Zr": "0.9843 0.2417 0.2522; 0.0139 0.5095 0.0000; 0.9817 0.7408 0.7492; 0.2349 0.0097 0.2491; 0.2333 0.0117 0.7490; 0.2647 0.2401 0.9974; 0.2341 0.5084 0.7511; 0.2674 0.7424 0.9970; 0.5166 0.0098 0.0015; 0.5153 0.0088 0.4982; 0.7351 0.0110 0.2500; 0.7336 0.5111 0.2498; 0.7338 0.5080 0.7503; 0.7658 0.7406 0.4994", "Ta": "0.2330 0.5118 0.2488; 0.4840 0.7402 0.7490", "O": "0.1336 0.1544 0.1301; 0.1213 0.1463 0.3768; 0.1295 0.1484 0.6229; 0.1254 0.1549 0.8693; 0.0686 0.4207 0.1918; 0.1889 0.4150 0.4248; 0.0662 0.4122 0.6816; 0.1874 0.4169 0.9370; 0.1369 0.6456 0.1300; 0.1201 0.6460 0.3742; 0.1326 0.6454 0.6234; 0.1186 0.6461 0.8757; 0.0698 0.9095 0.1956; 0.1878 0.9128 0.4385; 0.0673 0.9111 0.6800; 0.1924 0.9101 0.9267; 0.3818 0.1117 0.1254; 0.3701 0.0967 0.3744; 0.3808 0.1039 0.6244; 0.3712 0.1030 0.8750; 0.3123 0.3493 0.1897; 0.4331 0.3252 0.4274; 0.3180 0.3415 0.6754; 0.4335 0.3400 0.9315; 0.3779 0.5982 0.1274; 0.3587 0.6066 0.3678; 0.3816 0.6137 0.6336; 0.3733 0.6066 0.8738; 0.3220 0.8422 0.1737; 0.4373 0.8332 0.4332; 0.3217 0.8377 0.6856; 0.4418 0.8358 0.9232; 0.6310 0.1493 0.1255; 0.6197 0.1470 0.3748; 0.6309 0.1434 0.6267; 0.6179 0.1491 0.8767; 0.5639 0.4125 0.1814; 0.6923 0.4073 0.4263; 0.5679 0.4099 0.6961; 0.6862 0.4166 0.9388; 0.6276 0.6489 0.1221; 0.6240 0.6537 0.3707; 0.6276 0.6559 0.6330; 0.6156 0.6520 0.8728; 0.5656 0.9132 0.1857; 0.6864 0.9156 0.4380; 0.5620 0.9064 0.6917; 0.6881 0.9162 0.9365; 0.8759 0.1113 0.1311; 0.8707 0.1043 0.3775; 0.8822 0.1010 0.6256; 0.8632 0.1115 0.8708; 0.8210 0.3459 0.1775; 0.9398 0.3357 0.4374; 0.8159 0.3374 0.6805; 0.9384 0.3375 0.9322; 0.8826 0.6085 0.1246; 0.8724 0.6016 0.3753; 0.8801 0.6024 0.6233; 0.8668 0.5985 0.8754; 0.8176 0.8406 0.1786; 0.9354 0.8379 0.4318; 0.8140 0.8402 0.6819; 0.9315 0.8286 0.9247"}}, "notes_on_the_results": {"doubts": ["Of the Hf and Zr that could have eight bonds in the tetragonal cell, fewer keep them in r²SCAN (29%) than in r²SCAN+rVV10 (100%). So that cell has distorted there, and part of the difference between the functionals is one of structure.", "In LDA, the Pbcn phase relaxed to a structure nearer to the monoclinic phase. It ended 0.19 Å rms from the pure monoclinic phase, with 0 atoms over 0.7 Å from its sites, and 31% of the way to the tetragonal phase."]}, "run_times": ["one phase's search with PET-MAD, and its r²SCAN+rVV10 relaxations in our DFT code, 10 runs (96 atoms): 168 to 584 s each on 8 vCPUs (AMD EPYC).", "tighter r²SCAN+rVV10 relaxations of the phases in our DFT code, 7 runs (96 atoms): 62 to 219 s each on 8 vCPUs (AMD EPYC, AMD EPYC 9755, Intel Xeon 6975P-C).", "one phase's r²SCAN+rVV10 relaxations in our DFT code as a clamped film, with starts and steps from PET-MAD, 6 runs (96 atoms): 131 to 537 s each on 8 vCPUs (AMD EPYC, AMD EPYC 9755, Intel Xeon).", "r²SCAN+rVV10 single points in our DFT code, with a search for lower electronic states and Bader charges (96 atoms): 2,741 s on 8 vCPUs (AMD EPYC 9755).", "the phases, bands and saddle relaxed again in r²SCAN, in our DFT code, with steps from PET-MAD (96 atoms): 2,857 s on 8 vCPUs (AMD EPYC 9755).", "tighter r²SCAN relaxations of the phases in our DFT code (96 atoms): 517 s on 8 vCPUs (AMD EPYC 9755).", "r²SCAN single points in our DFT code, with a search for lower electronic states (96 atoms): 990 s on 8 vCPUs (AMD EPYC 9755).", "the phases, bands and saddle relaxed again in PBEsol, in our DFT code, with steps from PET-MAD (96 atoms): 1,800 s on 8 vCPUs (AMD EPYC 9755).", "tighter PBEsol relaxations of the phases in our DFT code (96 atoms): 312 s on 8 vCPUs (AMD EPYC 9755).", "PBEsol single points in our DFT code, with a search for lower electronic states (96 atoms): 291 s on 8 vCPUs (AMD EPYC 9755).", "the phases, bands and saddle relaxed again in LDA, in our DFT code, with steps from PET-MAD (96 atoms): 2,043 s on 8 vCPUs (AMD EPYC 9755).", "tighter LDA relaxations of the phases in our DFT code (96 atoms): 196 s on 8 vCPUs (AMD EPYC 9755).", "LDA single points in our DFT code, with a search for lower electronic states (96 atoms): 200 s on 8 vCPUs (AMD EPYC 9755).", "HSE06 single points in our DFT code, with a search for lower electronic states (96 atoms): 85 s on one H100."]}